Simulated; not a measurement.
{"formula": "Hf2Co2Cu", "space_group": "Immm", "property": "orbital make-up of the electronic states", "method": {"name": "r²SCAN, with Löwdin's projections of the states", "program": "our DFT code", "known_error": "In our tests on 61 crystals, our DFT code and VASP agreed within 0.05 eV on a centre and 1 point on a share nine times in ten, but another choice of orbitals often changes a share by 10 to 60% of itself, and typically moves a centre by 0.1 eV, or by 0.3 for an early metal's d and 0.7 for a metal's p."}, "notes": ["Our DFT code projects the states on free atoms' orbitals, made orthogonal by Löwdin's method, and our own script averages over energy, so counts and shares are approximate.", "A shell's centre is the mean energy of the middle 80% of its filled states, over all its element's atoms, and its marks are the means around their 10% and 90% points. Its count includes its share of the bonds, so a formally empty shell has one too.", "Energies are from the Fermi level, and states are counted down to −12 eV, or −17 for Hf 5d. A shell may have gaps between its marks, so its centre is a mean and needn't be a level. Weight in a distant band can pull a mark far out, and the centre too.", "Densities of states are of both spins, and are converged to about 5%, except beside narrow peaks and in dips. Those at the Fermi level are averaged over about 0.1 eV, so beside a steep edge they take in its tail.", "The rest of the states lies in shells that aren't named, such as most elements' outer s, or in no orbital, as between the atoms. Most metals' empty p shells aren't projected on, so their neighbours' counts and shares take in part of that weight.", "These states are calculated without spin–orbit coupling, which would split Hf 5d.", "The remaining notes are on the crystal's structure and ground state.", "r²SCAN puts the magnetic metals Cr, Fe and Co too low in energy beside many of their compounds, so one that has been made can seem unstable, most of all where that element is among its competing phases.", "r²SCAN can give a metal moments that are too large, or that the real one lacks, and can choose the wrong order."], "values": {"filled_shells": {"Hf 5d": {"electrons_per_atom": 3.1, "centre_eV": -2.51, "lower_mark_eV": -4.7, "upper_mark_eV": -0.5}, "Co 3d": {"electrons_per_atom": 7.9, "centre_eV": -2.12, "lower_mark_eV": -3.8, "upper_mark_eV": -0.9}, "Cu 3d": {"electrons_per_atom": 9.7, "centre_eV": -3.29, "lower_mark_eV": -4.2, "upper_mark_eV": -1.8}}, "states_at_the_fermi_level_per_eV_per_atom": 0.67, "mean_states_per_eV_per_atom_in_ranges_from_the_fermi_level": {"−1.5 to 0 eV": 1.07, "−0.3 to 0 eV": 0.57, "0 to 0.3 eV": 0.63, "0 to 1.5 eV": 0.79}, "shares_at_the_fermi_level_percent": {"Hf 5d": 51, "Co 3d": 24, "Cu 3d": 4, "the rest": 21}, "states_at_the_fermi_level_per_eV_per_atom_of_its_element": {"Hf 5d": 0.85, "Co 3d": 0.41, "Cu 3d": 0.13}}, "structure": {"cell": {"a": 4.028, "b": 5.079, "c": 7.352}, "sites": [["Hf", "4i", 0, 0, 0.2896], ["Co", "4g", 0, 0.2836, 0], ["Cu", "2b", 0, 0.5, 0.5]], "relaxed_in": "r²SCAN", "starting_structure": "a calculated one from the Alexandria database"}, "ground_state": {"method": "r²SCAN", "program": "our DFT code", "energy_above_hull_meV_per_atom": 118, "magnetic_order": "antiferromagnetic"}, "notes_on_the_results": {"notes": ["Within 1.5 eV of the Fermi level the density of states, per eV and atom and averaged over about 0.1 eV, is highest (1.99) at the lower end of that range. Within 1.5 eV of the Fermi level it is lowest (0.49) at −0.30 eV."]}, "run_times": {"this_property": ["Our DFT code, r²SCAN single point with density of states (10 atoms, 315 k-points, 1,872-point k-mesh for the density of states, spin-polarised): 50 s on 16 vCPUs (AMD EPYC)."]}}